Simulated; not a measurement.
{"formula": "Hf4TiIn3", "space_group": "P4/mmm", "property": "plasma frequency and Fermi velocity", "method": {"name": "r²SCAN", "program": "The DFT code and BoltzTraP2 26.3.1", "known_error": "In our tests on 28 metals, its plasma frequencies missed the measured ones by 13% in the median and were mostly too high, most of all in the magnets Fe and FeSn, at 1.7 and 2.6 times the measured."}, "notes": ["BoltzTraP2 interpolated the bands from 768 irreducible k-points. The sums over the Fermi surface are at 300 K, without spin–orbit coupling. The plasma frequency is Drude's, unscreened. All electrons are taken to have one mean free path λ, which isn't calculated. Correlations that make electrons heavier are left out."], "structure": {"cell": {"a": 3.079, "c": 17.787}, "sites": [["Hf", "2g", 0, 0, 0.1169], ["Hf", "2g", 0, 0, 0.3753], ["Ti", "1c", 0.5, 0.5, 0], ["In", "1d", 0.5, 0.5, 0.5], ["In", "2h", 0.5, 0.5, 0.2485]], "relaxed_in": "r²SCAN", "starting_structure": "a calculated one from the Alexandria database"}, "values": {"plasma_frequency_eV": 3.91, "rms_fermi_velocity_1e5_m_per_s": 3.63, "resistivity_times_mean_free_path_1e-16_ohm_m2": 13.3, "lowest_plasma_frequency_eV": 2.24, "highest_plasma_frequency_eV": 4.53, "resistivity_times_mean_free_path_along_best_axis_1e-16_ohm_m2": 10.3, "resistivity_times_mean_free_path_along_worst_axis_1e-16_ohm_m2": 32.5}, "ground_state": {"method": "r²SCAN", "program": "dft", "energy_above_hull_meV_per_atom": 43, "magnetic_order": "none"}, "notes_on_the_results": {"notes": ["The plasma frequency is 4.53 eV in the ab plane and 2.24 along c, with a root mean square of 3.91. On their own k-mesh, these sums have 0.94 states per eV and atom at the Fermi level.", "The resistivity times λ is 10.3 × 10⁻¹⁶ Ω m² in the ab plane and 32.5 along c, with a harmonic mean of 13.3."]}, "run_times": {"this_property": ["r²SCAN single point with band energies (8 atoms, 324 k-points, bands at 63 k-points): 21 s on 4 vCPUs (AMD EPYC).", "r²SCAN single point with band energies, 6 runs (8 atoms, 324 k-points): from 11 s (bands at 320 k-points) to 21 s (bands at 768 k-points) on 16 vCPUs (AMD EPYC), summing to 90 s.", "BoltzTraP2, band interpolation and Boltzmann transport, 4 runs (8 atoms, 7 bands): from 4 s (63 irreducible k-points) to 10 s (768 irreducible k-points) on 4 vCPUs (AMD EPYC), summing to 24 s.", "Together these used 27 vCPU-minutes."]}}